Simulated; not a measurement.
{"formula": "MgZr2Pt", "space_group": "P4mm", "property": "orbital make-up of the electronic states", "method": {"name": "r²SCAN, with Löwdin's projections of the states", "program": "our DFT code", "known_error": "In our tests on 61 crystals, our DFT code and VASP agreed within 0.05 eV on a centre and 1 point on a share nine times in ten, but another choice of orbitals often changes a share by 10 to 60% of itself, and typically moves a centre by 0.1 eV, or by 0.3 for an early metal's d and 0.7 for a metal's p."}, "notes": ["Our DFT code projects the states on free atoms' orbitals, made orthogonal by Löwdin's method, and our own script averages over energy, so counts and shares are approximate.", "A shell's centre is the mean energy of the middle 80% of its filled states, over all its element's atoms, and its marks are the means around their 10% and 90% points. Its count includes its share of the bonds, so a formally empty shell has one too.", "Energies are from the Fermi level, and states are counted down to −12 eV, or −17 for Zr 4d. A shell may have gaps between its marks, so its centre is a mean and needn't be a level. Weight in a distant band can pull a mark far out, and the centre too.", "Densities of states are of both spins, and are converged to about 5%, except beside narrow peaks and in dips. Those at the Fermi level are averaged over about 0.1 eV, so beside a steep edge they take in its tail.", "The rest of the states lies in shells that aren't named, such as most elements' outer s, or in no orbital, as between the atoms. Most metals' empty p shells aren't projected on, so their neighbours' counts and shares take in part of that weight.", "These states are calculated without spin–orbit coupling, which would split Pt 5d."], "values": {"filled_shells": {"Zr 4d": {"electrons_per_atom": 3.1, "centre_eV": -1.76, "lower_mark_eV": -4.3, "upper_mark_eV": -0.5}, "Pt 5d": {"electrons_per_atom": 9.1, "centre_eV": -3.84, "lower_mark_eV": -4.9, "upper_mark_eV": -2.2}}, "states_at_the_fermi_level_per_eV_per_atom": 0.47, "mean_states_per_eV_per_atom_in_ranges_from_the_fermi_level": {"−1.5 to 0 eV": 0.87, "−0.3 to 0 eV": 0.47, "0 to 0.3 eV": 0.51, "0 to 1.5 eV": 0.84}, "shares_at_the_fermi_level_percent": {"Zr 4d": 57, "Pt 5d": 8, "the rest": 36}, "states_at_the_fermi_level_per_eV_per_atom_of_its_element": {"Zr 4d": 0.54, "Pt 5d": 0.15}}, "structure": {"cell": {"a": 3.329, "c": 7.278}, "sites": [["Mg", "1a", 0, 0, 0], ["Zr", "1a", 0, 0, 0.4221], ["Zr", "1b", 0.5, 0.5, 0.7051], ["Pt", "1b", 0.5, 0.5, 0.211]], "relaxed_in": "r²SCAN", "starting_structure": "a calculated one from the Alexandria database"}, "ground_state": {"method": "r²SCAN", "program": "our DFT code", "energy_above_hull_meV_per_atom": 89, "magnetic_order": "none"}, "notes_on_the_results": {"notes": ["Within 1.5 eV of the Fermi level the density of states, per eV and atom and averaged over about 0.1 eV, is highest (1.51) at −1.35 eV. It stays above half of that from −1.58 to −0.73 eV, which reaches beyond those 1.5 eV. Within 1.5 eV of the Fermi level it is lowest (0.47) at −0.20 eV."]}, "run_times": {"this_property": ["Our DFT code, r²SCAN single point with density of states (4 atoms, 605 k-points, 3,600-point k-mesh for the density of states): 32 s on 4 vCPUs (AMD EPYC)."]}}